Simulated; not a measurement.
{"formula": "NiPd2Pt", "space_group": "P4mm", "property": "optical response and colour of a metal", "method": {"name": "r²SCAN", "program": "dft", "known_error": "In our tests on 21 metals, its reflectance near 633 nm missed the measured one by 4 percentage points in the median, but by 19 to 28 in copper, TiN and AuAl₂, and in an earlier test by 38 in VN."}, "notes": ["The spectrum is that of independent particles, without local fields or spin–orbit coupling. The free electrons' damping isn't calculated, but taken as 0.1 eV. The transitions between bands are smeared by 0.1 eV, and their lifetimes, which would smooth peaks and dips, are left out.", "A reflectance is a flat surface's at normal incidence, and the colour is that of its mirror reflection in daylight. They and ε are means over polarisations. The film is free-standing and has that mean ε, and the sunlight is AM1.5G. The sphere is far smaller than the wavelength, and a value for a range is a mean over photon energy.", "These are the figures of the magnetic order that is given, and can change much with that order. The plasma energy and colour can be far off if the moments are false.", "The lowest plasmon is taken as the first energy at which ε₁ rises through zero with an ε₂ under 2, or under 5 if that zero is sharp.", "The remaining notes are on the crystal's structure and ground state.", "r²SCAN can give a metal moments that are too large, or that the real one lacks, and can choose the wrong order."], "structure": {"cell": {"a": 2.743, "c": 7.466}, "sites": [["Ni", "1a", 0, 0, 0], ["Pd", "1a", 0, 0, 0.4996], ["Pd", "1b", 0.5, 0.5, 0.7702], ["Pt", "1b", 0.5, 0.5, 0.2275]], "relaxed_in": "r²SCAN", "starting_structure": "a guess, made by putting other elements into another crystal's structure, and relaxing or resizing it with learned potentials"}, "values": {"unscreened_plasma_energy_of_free_electrons_eV": 6.56, "least_unscreened_plasma_energy_over_polarisations_eV": 5.83, "polarisation_of_plasmon_and_onset": "across c", "lowest_plasmon_eV": null, "interband_onset_eV": null, "reflectance_percent": {"450 nm": 63, "550 nm": 71, "633 nm": 75, "650 nm": 75}, "permittivity_at_633_nm": {"ε1": -18, "ε2": 18}, "interband_ε2": {"0.5 eV": 132, "0.75 eV": 70, "1 eV": 46, "1.25 eV": 32, "1.5 eV": 28, "2 eV": 17, "3 eV": 11, "5 eV": 4.7}, "plasmonic_quality_−ε1/ε2_at_633_nm": 1.0, "colour_CIELAB": {"L*": 87, "a*": 1, "b*": 6, "C*": 6}, "sunlight_absorbed_by_an_opaque_piece_percent": 24, "daylight_through_a_10_nm_film_percent": 23, "width_of_hyperbolic_range_eV": 0.0, "absorption_of_a_small_sphere_in_water_um2_per_um3": {"400 to 700 nm": 15, "700 to 1350 nm": 2.6}, "mean_interband_ε2_from_800_to_2500_nm": 54}, "ground_state": {"method": "r²SCAN", "program": "dft", "energy_above_hull_meV_per_atom": 0, "magnetic_order": "ferromagnetic"}, "notes_on_the_results": {"notes": ["The free electrons' plasma energy is 6.56 eV (6.9 across c and 5.8 along c). The plasmon is given for light polarised across c, where the crystal conducts best. That polarisation's ε₁ first rises through zero at 7.75 eV, but with an ε₂ of 2.4 that is too damped to count as a plasmon. With such a loss a zero counts only if its width is under a fifth of its energy, and this one's width is 4.14 eV. That polarisation has no plasmon up to 24 eV.", "For light polarised across c, the ε₂ of the transitions between bands is already over 1 at 0.3 eV, the lowest energy that is looked at, so no onset is given.", "At 633 nm, depending on the polarisation, it reflects 76% across c and 72% along c, a contrast of 4 points.", "The absorption of a small sphere of it in water has no strong, clear peak between 0.5 and 5 eV, but rises to 107 μm² per μm³ by 5 eV. The sphere's plasmon needs ε₁ near −3.5 and a small ε₂.", "From 7.44 eV to 7.75 eV, ε₁ is negative for one polarisation and positive for another. But to count as hyperbolic it has to be larger in size than ε₂ in both, and no such range is 0.05 eV wide. Within that stretch it comes nearest at 7.61 eV, where ε is −0.17 + 2.5i across c and 0.18 + 2.5i along c."]}, "run_times": {"this_property": ["r²SCAN single point with independent-particle optics (4 atoms, 3,888 k-points, 78 bands, k·p interpolation between the k-points, spin-polarised): 4.3 min on 4 vCPUs (AMD EPYC)."]}}